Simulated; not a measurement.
{"formula": "Y4N2S3", "space_group": "Pnnm", "property": "point defect", "of": {"defect": "O on N's site"}, "method": {"name": "r²SCAN supercell at one k-point, searched from several starting structures in PBEsol, corrected for its size, and set against HSE06's band edges", "program": "VASP 6.6.1, with our DFT code for the band edges and the permittivity, and pydefect 0.10.1 for the correction"}, "notes": ["Charges from +1 to −1 were calculated, in a supercell of 72 atoms whose images lie 10.1 Å apart. There, at one mean-value k-point, away from Γ, VASP relaxed ten defect structures with PBEsol, and then, with r²SCAN, the best at each charge that the defect held. A relaxation stops, often at its first step in the second functional, once it is predicted to gain under 4 meV more in the first or 8 meV in the second, and that gain is counted. One that runs out of steps may have up to 50 meV left. The size correction (after Kumagai and Oba) uses a static permittivity of 14.9 to 16.5 by axis.", "Only the nearest neighbours are listed, so longer bonds may be left out.", "The remaining notes are on the crystal's structure and ground state.", "The gap in r²SCAN is typically 20 to 30% too narrow, by our tests."], "caution": "Some of these results are doubtful; see the notes after them.", "structure": {"cell": {"a": 6.567, "b": 14.654, "c": 3.807}, "sites": [["Y", "4g", 0.213, 0.4366, 0], ["Y", "4g", 0.2849, 0.1552, 0], ["N", "4g", 0.1231, 0.5835, 0], ["S", "2a", 0, 0, 0], ["S", "4g", 0.2974, 0.7972, 0]], "relaxed_in": "r²SCAN", "starting_structure": "a calculated one from the Materials Project"}, "values": {"host_band_gap_eV": 2.13, "stable_charges": [1, 0], "further_charges_may_be_stable": true, "transition_levels": [{"charges": "+1/0", "above_valence_band_eV": 2.08, "below_conduction_band_eV": 0.05, "kind": "shallow donor"}], "formation_energy_with_fermi_level_at_valence_band_top_eV": {"+1": -1.94, "0": 0.13}, "formation_energy_with_fermi_level_in_mid_gap_eV": -0.88, "growth_for_these_energies": {"favours_the_defect": "most", "chemical_potentials_from_elements_at_0_K_eV": {"O": -5.56, "N": -2.1}, "in_equilibrium_with": ["the phases into which the crystal would decompose, in its place", "solid YN from the Materials Project", "solid Y₃NS₃ (structure by analogy)", "solid Y₅S₆ from Alexandria", "solid Y₂O₂S from the Materials Project"]}}, "ground_state": {"method": "r²SCAN", "program": "our DFT code", "energy_above_hull_meV_per_atom": 42, "magnetic_order": "none"}, "notes_on_the_results": {"notes": ["Aligned by the mean electrostatic potential, HSE06's valence-band top lies 0.49 eV below r²SCAN's, and its conduction-band bottom 0.13 eV above r²SCAN's, whose gap is 1.51 eV with the supercell's settings. Unless it is said below, a deep level stays put while those edges move, so its depth changes by that edge's shift.", "The level (+1/0) is shallow: no deeper state of its electron was found by a search that began in PBEsol, and a hydrogen-like model with a calculated band mass of 0.89 free-electron masses binds it by roughly 0.051 eV.", "At a charge of +1, it has 4 Y at 2.27 to 2.33 Å, where N had 4 Y at 2.23 to 2.26 Å.", "These energies put the crystal 20 meV per atom above its competing phases of other formulas, which is within the functional's error, so it is taken as level with them, which narrows the chemical potentials' range or fixes them.", "At a charge of −1 the extra electrons spread widely from each of the search's usual starting structures that settled in PBEsol, whose conduction band lies too low. So four distorted starting structures were relaxed again at a k-point where that band lies 0.43 eV higher. None gave a settled structure with those electrons localised in the gap. A DX centre isn't ruled out.", "With the Fermi level at the valence-band top, the formation energy is 2.64 eV at a charge of −1. By these runs that charge is never stable, and in a larger cell the defect may not keep it.", "N₂ and O₂ are taken as no richer than at 1000 K and 1 bar, and all else is at 0 K. With the Fermi level less than 1.94 eV above the valence-band top its energy is below zero, so it would form until it had pushed the Fermi level back.", "The remaining notes are on the crystal's structure and ground state.", "The crystal lies 42 meV per atom above another structure of this formula, one from the Materials Project in space group C2/m."], "on_the_method": {"known_error": "Twenty donors' levels were 0.15 eV from measured ones on average, but the seven deeper than 0.1 eV were 0.4 off and the worst 1.4; formation energies were 0.5 eV off for Schottky and Frenkel pairs, nearly all in halides, and a like calculation of neutral oxygen vacancies was 0.8 eV off."}}, "run_times": {"this_property": ["Our DFT code, r²SCAN single point (18 atoms, 24 k-points): 20 s on 4 vCPUs (Intel Xeon).", "Our DFT code, HSE06 single point with band energies (18 atoms, 40 k-points, bands at 3 k-points): 3.3 min on 16 vCPUs (Intel Xeon).", "Our DFT code, r²SCAN single point with band energies (18 atoms, 64 k-points, bands at 4 k-points): 29 s on 4 vCPUs (Intel Xeon).", "Our DFT code, r²SCAN DFPT Γ-point phonons, permittivity and Born charges with their ground state (18 atoms, 40 k-points, further k-points of its own for the field's response): 53 s on 16 vCPUs (Intel Xeon).", "pydefect, finite-size charge corrections, 11 runs: 2 to 3 s each on 4 vCPUs (AMD EPYC), summing to 27 s.", "Its runs, timed or not, include those on the perfect crystal, and any on an element, but not those behind its hull of competing phases."]}}